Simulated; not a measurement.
{"formula": "K2PdBr4F2", "space_group": "C2/m", "property": "effective masses", "method": {"name": "r²SCAN+rVV10 without spin–orbit coupling or phonons, as the bare bands' conductivity masses, averaged over each edge's carriers at 300 K", "program": "The DFT code and BoltzTraP2 26.3.1"}, "notes": ["A carrier's mass is the harmonic mean over directions.", "The distance to the next band is the least at one k-point, among the states within 0.1 eV of the edge.", "Coordinates of k are in the reciprocal axes of the conventional cell."], "caution": "Some of these results are doubtful; see the notes after them.", "structure": {"cell": {"a": 11.47, "b": 7.066, "c": 7.037, "beta": 127.31}, "sites": [["K", "4i", 0.2504, 0, 0.8117], ["Pd", "2a", 0, 0, 0], ["Br", "8j", 0.036, 0.2464, 0.2799], ["F", "4i", 0.208, 0, 0.1438]], "relaxed_in": "r²SCAN+rVV10", "starting_structure": "a calculated one, made by putting other elements into a structure from the Materials Project or the Crystallography Open Database and relaxing it with the learned potential PET-OMat"}, "values": {"electron_mass_mₑ": 0.73, "electron_masses_by_direction_mₑ": {"along b": 0.45, "along c": 0.54, "normal to the bc plane": 14}, "electron_density_of_states_mass_mₑ": 1.8, "effective_density_of_conduction_states_at_300_K_per_cm3": 6.3e+19, "conduction_bottom_at": "zone-boundary point k = (0.5, 0.5, −0.5)", "distance_to_the_next_conduction_band_eV": 0.91, "hole_mass_mₑ": 1.1, "hole_masses_by_direction_mₑ": {"along b": 0.68, "along c": 0.81, "normal to the bc plane": 8.2}, "hole_density_of_states_mass_mₑ": 1.6, "effective_density_of_valence_states_at_300_K_per_cm3": 4.9e+19, "valence_top_at": "Γ", "distance_to_the_next_valence_band_eV": 0.43}, "ground_state": {"method": "r²SCAN+rVV10", "program": "dft", "energy_above_hull_meV_per_atom": 49, "magnetic_order": "none"}, "notes_on_the_results": {"notes": ["The gap of these bands, 0.67 eV, is well under HSE06's with spin–orbit coupling, 1.37, so their edges may be other states than the real ones, or have other shapes.", "The remaining notes are on the crystal's structure and ground state.", "In our tests on compounds of Rh, Ir, Pd, Pt or Au with oxygen or a halogen, so narrow a gap in r²SCAN+rVV10 was typically 45 to 65% narrower than HSE06's, which may itself be too wide."], "on_the_method": {"known_error": "These bands' gap is far from HSE06's, which our tests don't cover, and a light band's mass can then be off by a factor of two or more."}}, "run_times": {"this_property": ["r²SCAN+rVV10 single point with band energies, 6 runs (9 atoms, 105 k-points): from 4 s (bands at 68 k-points) to 22 s (bands at 320 k-points) on 16 vCPUs, summing to 60 s.", "BoltzTraP2, band interpolation and Boltzmann transport (9 atoms, 3 bands, 686 irreducible k-points): 26 s on 4 vCPUs (Intel Xeon).", "Together these used 18 vCPU-minutes."]}}